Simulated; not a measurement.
{"material": "amorphous In₆₁Si₂₀Mg₁₉ oxide", "nominal_atomic_percent": {"In": 24.35, "Mg": 7.58, "O": 60.08, "Si": 7.98}, "how_its_cells_were_made": "The learned potential PET-MAD-S 1.6 cooled 6 melts of about 99 atoms (starting temperature 3400 to 4100 K) at 78 to 220 K/ps, with its pressure corrected to DFT's, to 45% of their starting temperature, and then to 300 K in a few ps. VASP, in r²SCAN+rVV10 without spin, then relaxed each glass's atoms and volume at 0 K. Springs kept the hot anions from pairing. So fast a quench leaves more disorder than a real glass has, and the composition may really crystallise or unmix.", "cell": "Number 4 of 6. One cell's values scatter about the glass's.", "atoms_in_the_cell": {"In": 24, "Mg": 8, "O": 60, "Si": 8}, "structure": {"method": "A learned potential's quench, last relaxed in r²SCAN+rVV10 by our DFT code.", "cubic_cell_side_angstrom": 10.742, "positions_angstrom": {"In": [[6.19, 6.89, 4.02], [4.12, 5.27, 2.05], [3.93, 8.51, 2.33], [1.3, 8.46, 0.47], [9.67, 2.58, 5.1], [2.61, 6.44, 8.46], [8.38, 8.97, 5.73], [8.78, 2.68, 8.81], [5.67, 6.73, 7.46], [3.95, 1.5, 7.38], [2.59, 9.42, 7.73], [6.91, 8.47, 0.82], [1.64, 10.34, 4.71], [2.33, 6.76, 4.87], [5.17, 9.52, 5.81], [9.91, 2.97, 1.16], [10.52, 7.37, 7.58], [6.59, 2.38, 0.87], [9.71, 6.49, 3.82], [1.56, 3.5, 3.63], [4.72, 4.22, 5.29], [4.28, 1.7, 3.35], [3.99, 0.14, 0.03], [6.87, 1.85, 6.31]], "Mg": [[9.22, 10.68, 10.33], [1.18, 0.52, 1.91], [8.15, 5.24, 6.35], [7.0, 5.46, 1.39], [6.95, 10.52, 3.35], [1.09, 5.88, 1.57], [1.33, 1.87, 9.14], [4.81, 3.93, 9.42]], "O": [[1.14, 1.98, 0.56], [5.04, 9.23, 0.63], [9.56, 0.75, 6.08], [2.54, 9.95, 1.28], [0.95, 5.66, 3.62], [2.85, 0.39, 9.0], [8.75, 4.57, 4.44], [10.53, 2.58, 3.1], [2.06, 2.52, 7.38], [10.38, 0.72, 8.74], [3.66, 1.88, 1.24], [5.45, 4.17, 0.64], [8.25, 9.64, 2.03], [2.24, 4.17, 1.53], [2.7, 7.03, 1.52], [8.0, 3.69, 1.97], [7.88, 6.56, 2.86], [7.81, 4.31, 9.76], [2.89, 4.85, 6.22], [8.48, 3.31, 6.84], [4.17, 6.22, 4.11], [2.25, 1.27, 3.6], [2.96, 3.18, 9.82], [0.98, 5.02, 7.91], [9.45, 9.26, 7.53], [4.48, 5.76, 8.84], [5.5, 9.09, 3.66], [0.65, 3.65, 5.57], [1.63, 7.44, 6.7], [4.95, 2.06, 5.35], [7.64, 1.04, 8.17], [5.37, 2.94, 7.76], [0.1, 10.37, 3.24], [1.42, 8.28, 9.12], [3.61, 3.7, 3.58], [10.66, 3.38, 9.41], [9.37, 6.79, 5.97], [7.61, 6.38, 8.06], [10.59, 7.74, 1.97], [6.22, 5.4, 5.94], [9.42, 8.59, 4.01], [7.69, 2.3, 4.28], [1.51, 5.85, 10.19], [5.76, 1.15, 10.07], [7.46, 9.81, 9.85], [7.01, 10.61, 5.38], [7.67, 6.73, 10.73], [2.61, 8.66, 4.07], [5.97, 1.1, 2.37], [8.58, 1.76, 0.09], [4.11, 8.06, 7.21], [5.46, 10.45, 7.92], [10.49, 9.94, 0.84], [0.95, 10.25, 6.7], [6.13, 4.4, 3.49], [9.79, 6.05, 9.16], [5.54, 6.86, 1.85], [6.59, 7.95, 5.9], [3.42, 10.61, 6.08], [10.35, 4.9, 0.64]], "Si": [[8.15, 5.86, 9.47], [1.64, 3.98, 6.82], [9.88, 9.24, 2.45], [2.54, 2.87, 0.59], [0.21, 4.97, 9.78], [6.57, 0.15, 9.02], [10.25, 10.71, 7.3], [7.61, 3.77, 3.57]]}}, "density": {"method": "The volume that VASP's r²SCAN+rVV10 gave after the learned potential's quench.", "known_error": "It was 4% from the measured density (root mean square) in 45 oxide glasses and dense films.", "g_per_cm3": 5.54}, "thermal_conductivity": {"method": "Calculated by the harmonic theory of Allen and Feldman, in r²SCAN+rVV10 without spin, by our plane-wave PAW DFT code. That relaxed the cell's atoms again at its volume, to 0.003 eV/Å, and found its force constants by perturbation theory, at 500 eV and Γ. They were interpolated to 4×4×4 wavevectors, with the long-ranged forces of the Born charges. A mode's diffusivity sums its couplings to the others by the heat flux, and we gave that sum's delta function a Gaussian's standard deviation of 1.2 meV, which is four spacings of the lower half of the modes. The modes have Bose–Einstein statistics, and the structure is frozen at every temperature. Anharmonicity, the long free paths of sound waves, any electrons' heat and a film's interfaces are left out.", "known_error": "It usually reads low, and it failed its check on films. For about 55 bulk oxide glasses at room temperature, it gave a median 0.8 of the measured value, and 0.65 to 1.1 for eight in ten. About a quarter of those were measured as diffusivities, which we multiplied by our own heat capacities. For 19 oxide and nitride films the median was 0.8 too, but that range was 0.5 to 1.6, and it predicted the changes between one laboratory's films no better than assuming none. In–Zn and In–Ga–Zn oxides read 0.45 to 0.75, and no oxide of Hf or Zr could be checked. Other temperatures are nearly unchecked, and the cold values can be much lower still, as Si₃N₄'s was at 100 K.", "at_300_k_w_per_m_k": 0.742, "along_x_y_and_z_at_300_k_w_per_m_k": [0.775, 0.702, 0.749], "by_temperature_w_per_m_k": {"100 K": 0.402, "150 K": 0.54, "200 K": 0.634, "250 K": 0.698, "300 K": 0.742, "400 K": 0.795, "500 K": 0.825, "600 K": 0.842}}, "dielectric_response": {"method": "Perturbation theory in r²SCAN+rVV10 by our DFT code, on a shifted 2×2×2 mesh, with the ions' part from the harmonic modes at Γ. One soft mode can dominate that part in a cell.", "known_error": "These weren't themselves checked against measurements. In 356 oxide cells both constants were a median 2% above those of a method in VASP, whose static constant erred by about 25% against measured oxides. That one was 1.6 to 1.8 times too high for five of nine films with much La or Zr, and only 0.4 to 0.6 of the four highest measured constants, those of Nb₂O₅, SrTa₂O₆, LaLuO₃ and a bismuth borate.", "electronic_dielectric_constant": 3.74, "static_dielectric_constant": 14.6, "mean_born_charges_e": {"In": 3.21, "Mg": 2.09, "O": -2.01, "Si": 3.33}}, "notes_on_the_results": {"remarks": ["1 of the 6 melts showed Bragg peaks at first, and ended amorphous only when cooled again, faster."]}, "run_times": ["r²SCAN+rVV10 relaxation, perturbation theory with a field and Allen–Feldman sums in our DFT code (100 atoms): 526 s on 16 vCPUs (AMD EPYC)."]}